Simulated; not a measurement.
{"formula": "Y4Ti2Nb2O15", "space_group": "Imm2", "property": "spin–orbit splittings at the band edges", "method": {"name": "r²SCAN with spin–orbit coupling", "program": "dft", "known_error": "In our tests on 11 semiconductors with no atom heavier than tellurium, r²SCAN's split-off energies were typically 5% under the measured ones (in Carrier and Wei, arXiv:cond-mat/0403409), while its gaps are usually too narrow, and its spin splittings have had only one test against measurement (Sakano et al., arXiv:1205.3005)."}, "notes": ["The bands, and so the gap, were made self-consistent with spin–orbit coupling, with no atom moved.", "Coordinates of k are in the reciprocal axes of the conventional cell.", "The remaining notes are on the crystal's structure and ground state.", "In a wide-gap oxide of Ti, V, Nb, Ta, Mo or W, the gap in r²SCAN is typically 0 to 15% below the measured edge of absorption, by our tests."], "structure": {"cell": {"a": 7.14, "b": 7.277, "c": 10.229}, "sites": [["Y", "4c", 0.2483, 0, 0], ["Y", "4d", 0, 0.2446, 0.2443], ["Ti", "4c", 0.2346, 0, 0.5086], ["Nb", "4d", 0, 0.2377, 0.7444], ["O", "2a", 0, 0, 0.1256], ["O", "2a", 0, 0, 0.4001], ["O", "2a", 0, 0, 0.6341], ["O", "2a", 0, 0, 0.8606], ["O", "2b", 0, 0.5, 0.0658], ["O", "2b", 0, 0.5, 0.3688], ["O", "2b", 0, 0.5, 0.6688], ["O", "8e", 0.2024, 0.3008, 0.8626], ["O", "8e", 0.2293, 0.2295, 0.6117]], "relaxed_in": "r²SCAN", "starting_structure": "a calculated one from the Alexandria database"}, "values": {"r²SCAN_gap_without_the_coupling_eV": 3.1, "r²SCAN_gap_with_the_coupling_eV": 3.09, "valence_top_at": "zone-boundary point k = (0.5, 0.5, 0)", "conduction_bottom_at": "Γ", "valence_spin_splitting_meV": 0, "valence_spin_splitting_coefficient_α_eV_Å": "under 0.05", "conduction_spin_splitting_meV": 0, "conduction_spin_splitting_coefficient_α_eV_Å": "under 0.05"}, "ground_state": {"method": "r²SCAN", "program": "dft", "energy_above_hull_meV_per_atom": 66, "magnetic_order": "none"}, "notes_on_the_results": {"notes": ["Without the coupling, neither edge is a threefold level that lies clear of the other bands, so no split-off energy is given.", "Spins at the valence edge: the band's two branches lie within 1 meV of each other. Near the zone-boundary point k = (0.5, 0.5, 0) they have no splitting that is linear in k, or one with a coefficient under 0.05 eV Å. The fit gives about 0.040, which is too small to be resolved here.", "Spins at the conduction edge: the band's two branches lie within 1 meV of each other. Near Γ they have no splitting that is linear in k, or one with a coefficient under 0.05 eV Å. The fit gives about 0.030, which is too small to be resolved here."]}, "run_times": {"this_property": ["r²SCAN+SOC single point with band energies (23 atoms, 48 k-points, with a search for the band edges over many further k-points): 68 s on 16 vCPUs (AMD EPYC)."]}}